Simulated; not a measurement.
{"formula": "Mg3CdTe4", "space_group": "P-4m2", "property": "electronic permittivity and Born charges", "method": {"name": "HSE06 perturbation theory, with the ions held, on the structure from r²SCAN+rVV10", "program": "dft", "known_error": "In our tests of HSE06 on 19 crystals without moments, the electronic permittivity was typically 2% from the measured one, and at worst 35% too low."}, "notes": ["The indices and the reflectance, at normal incidence, hold well below the gap and above the vibrations, and the polarisability is by Clausius and Mossotti's relation. A single permittivity is a mean over directions, and the single index and the reflectance follow from the mean electronic permittivity. The principal indices are listed lowest first, and the birefringence is their spread.", "Tensors have x along a and y in the plane of a and b, and a Born tensor is that of the atom at its site's listed position, with a row for each direction of the field. An element's sites are numbered in the structure's order.", "The structure's stability wasn't tested in HSE06.", "The values leave out spin–orbit coupling.", "The remaining notes are on the crystal's structure and ground state.", "The gap in r²SCAN+rVV10 is typically 20 to 30% too narrow, by our tests.", "With spin–orbit coupling a gap in r²SCAN+rVV10 is usually too narrow, so it needn't be nearer the real one than the gap without."], "values": {"electronic_permittivity": 5.42, "refractive_index": 2.33, "principal_refractive_indices": [2.322, 2.332, 2.332], "birefringence": 0.01, "reflectance_below_the_gap": 0.159, "electronic_polarisability_Å3_per_formula_unit": 38.3, "electronic_permittivity_tensor": [[5.44, 0, 0], [0, 5.44, 0], [0, 0, 5.39]], "born_charges_e": [{"site": "Mg1", "mean": 1.97, "tensor": [[1.92, 0, 0], [0, 1.92, 0], [0, 0, 2.06]]}, {"site": "Mg2", "mean": 1.92, "tensor": [[1.85, 0, 0], [0, 1.93, 0], [0, 0, 1.98]]}, {"site": "Cd", "mean": 2.1, "tensor": [[2.2, 0, 0], [0, 2.2, 0], [0, 0, 1.89]]}, {"site": "Te1", "mean": -1.98, "tensor": [[-1.95, 0, 0], [0, -1.95, 0], [0, 0, -2.05]]}, {"site": "Te2", "mean": -1.97, "tensor": [[-1.9, 0, 0], [0, -2.11, 0], [0, 0, -1.91]]}]}, "structure": {"cell": {"a": 4.57, "c": 12.902}, "sites": [["Mg", "1a", 0, 0, 0], ["Mg", "2f", 0.5, 0.5, 0.2482], ["Cd", "1d", 0, 0, 0.5], ["Te", "2g", 0, 0.5, 0.1242], ["Te", "2g", 0, 0.5, 0.6286]], "relaxed_in": "r²SCAN+rVV10", "starting_structure": "a calculated one, made by putting other elements into a structure from the Materials Project or the Crystallography Open Database and relaxing it with the learned potential PET-OMat"}, "ground_state": {"method": "r²SCAN+rVV10", "program": "dft", "energy_above_hull_meV_per_atom": 2, "magnetic_order": "none"}, "notes_on_the_results": {"notes": ["The field's k-mesh was a little too coarse. So the response is corrected by two thirds of the change that r²SCAN shows from that mesh to a converged one, since HSE06's electronic permittivity changed by about that share in our tests. Uncorrected, its mean is 5.39."]}, "run_times": {"this_property": ["HSE06 single point (8 atoms, 16 k-points): 19 s on 16 vCPUs (AMD EPYC).", "HSE06 DFPT permittivity and Born charges with their ground state, 2 runs (8 atoms): 3.3 min (16 k-points) and 22 min (72 k-points) on 16 vCPUs (AMD EPYC).", "r²SCAN DFPT permittivity and Born charges with their ground state, 2 runs (8 atoms, 72 k-points): 85 s and 5.3 min (576-point k-mesh for the field's response in a reduced basis) on 16 vCPUs (AMD EPYC).", "Together these used 8.6 vCPU-hours."]}}